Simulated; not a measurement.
{"material": "amorphous SiO₂/largely crystalline HfO₂ with an oxide layer of 75% P and 25% Ta", "family": "dipole layers between amorphous silica and largely crystalline hafnia", "design": {"dopant": "Ta", "codopant": "P", "share": 75}, "added_cations_1e14_per_cm2": {"P": 5.44, "Ta": 1.81}, "method": "Learned potentials made this structure. NEP89 quenched the two films, and PET-MAD relaxed them, and then, with every mass set to 25 u, melted the middle of the stack at 5000 K, held it at 3200 K for 4.5 ps, cooled it to 1400 K in 9 ps and then to 100 K, and relaxed it. r²SCAN at 500 eV (PAW, Γ point, dipole correction) then relaxed it for up to 12 steps, towards 0.12 eV/Å. Atoms tagged 0 stayed where the potentials put them, and those tagged 2 moved as one body. The undoped stacks' and crystalline oxides' values were calculated beforehand in the DFT code, with the same PAW files. A threshold shift is the vacuum step of a blank, which is the same stack with a layer of HfO₂, less this stack's. In trials with P alone, no chain of bonds joined the silica to the hafnia in 3 of 16 cells. The shift of such a cell is that of two separate faces with the oxide between them, and not of a bonded gate stack.", "check_against_measurements": "This method missed its check: for six elements, differences between mean shifts were 0.32 V off, where 0.25 was allowed and predicting no change gives 0.44. That supports a large change's direction, and not its size. The other quantities are unchecked.", "limits": "There is no silicon channel, gate metal or fixed charge, and the layer was put at the interface by hand. The potentials have no explicit long-range electrostatics. PET-MAD's energies favour large dipoles more than r²SCAN's do, so it probably exaggerates differences between layers. The slab's free faces can set its gap. The melt's height is fixed by an assumed volume for each oxide, which the added thickness mostly repeats.", "note": "This is one small glass. Its step scatters from glass to glass by 0.6 to 1.2 V, depending on the layer, so only the mean of many is a prediction. A state's shares are as the DFT code divides it among the atoms, and another division would give other shares.", "zero_of_the_shifts": "The blank only adds HfO₂ to HfO₂, which should shift nothing, yet its vacuum step lies 0.26 ± 0.05 V from that of the stack with no layer, for an unknown cause. So the zero of these shifts is unsure by about that much, and those from the blank were mostly more negative than the measured ones.", "r2SCAN": {"vacuum_step_hafnia_less_silica_eV": -0.674, "slab_gap_eV": 3.236, "highest_filled_state_shares": {"O": 0.96, "Si": 0.0, "Hf": 0.04, "Ta": 0.0, "P": 0.0}, "lowest_empty_state_shares": {"O": 0.34, "Si": 0.0, "Hf": 0.01, "Ta": 0.61, "P": 0.03}, "threshold_shift_V": -0.743, "largest_force_left_eV_per_angstrom": 0.556, "dopants": {"P": {"effective_coordination_number": 3.85, "oxygen_bond_angstrom": 1.53, "share_of_its_oxygens_on_Si": 0.23, "share_of_its_oxygens_on_Hf": 0.36}, "Ta": {"effective_coordination_number": 4.92, "oxygen_bond_angstrom": 1.929, "share_of_its_oxygens_on_Si": 0.1, "share_of_its_oxygens_on_Hf": 0.4}}, "Si_O_Si_bridges": 44, "oxygens_on_one_Si": 7, "O_O_bonds": 0}, "structure_from_the_learned_potentials": {"cell_angstrom": [10.5, 10.5, 30.0], "elements": "O O O O O O Si O O O O O Si Si O O Si O O Si O O Si Si O O O Si O Si Si O O O O O Si O O O Si O O Si Si Si O Si Si Si Si Si O O Si Si O O O O O Si O O Si O O O O O O O Hf O Hf Hf O Hf Hf Hf O Hf O O O O O O O Hf Hf O Hf Hf O O O O Hf O O O Hf O O O O Hf O O O O O Hf O O O Hf Hf Hf O Hf O O O Hf Hf O O O O O O O O O O Hf Hf O O O Hf O O O O O Ta P O O P O O O O O O O Ta P O O O O P O P O P O", "tags": "1101110100001111010000111111010101100110101000101111100111111001100000012111212122221221212121112122112121121112211121111222212211221222212111221111111111111111111111111111", "positions_angstrom": [[9.979, 4.355, 10.295], [4.032, 1.2, 13.542], [5.738, 10.232, 6.23], [5.533, 6.585, 14.267], [3.182, 6.221, 13.44], [4.23, 0.882, 10.78], [6.43, 6.566, 7.458], [0.959, 5.846, 11.8], [1.25, 0.537, 7.343], [0.655, 1.933, 5.223], [3.642, 8.702, 6.668], [6.142, 5.999, 8.98], [6.076, 3.648, 11.684], [5.284, 7.122, 9.934], [10.029, 1.358, 9.035], [5.806, 10.052, 12.338], [0.728, 7.141, 7.859], [2.231, 1.827, 9.393], [9.621, 7.134, 5.313], [8.644, 1.46, 8.197], [10.139, 5.967, 7.617], [3.02, 0.403, 5.55], [4.74, 6.019, 12.956], [9.185, 0.703, 11.754], [8.07, 10.375, 10.882], [7.614, 2.481, 9.01], [9.121, 6.629, 10.805], [0.134, 5.579, 13.179], [0.461, 9.756, 5.117], [6.914, 9.313, 11.404], [0.999, 1.764, 8.38], [4.891, 6.678, 11.465], [2.16, 6.698, 7.207], [0.9, 6.876, 9.462], [5.498, 3.561, 10.161], [4.944, 6.432, 6.744], [1.363, 0.512, 5.727], [5.455, 3.226, 7.416], [3.146, 6.746, 19.046], [7.773, 0.113, 7.971], [3.231, 0.544, 9.55], [8.379, 9.39, 5.801], [7.523, 4.353, 11.585], [7.14, 9.61, 6.858], [4.124, 10.233, 6.608], [3.674, 7.267, 7.379], [6.086, 2.13, 12.232], [10.28, 2.947, 6.208], [0.047, 5.9, 10.439], [9.243, 7.675, 12.034], [1.163, 9.7, 11.388], [6.157, 3.135, 8.753], [9.726, 4.275, 12.969], [0.056, 8.493, 7.264], [9.87, 8.713, 5.811], [4.985, 0.947, 12.226], [0.287, 0.553, 11.531], [2.032, 9.374, 12.754], [5.16, 4.49, 12.712], [9.733, 6.924, 13.389], [8.918, 2.243, 11.571], [9.252, 5.818, 6.26], [8.962, 2.128, 6.746], [6.155, 8.496, 10.211], [9.055, 3.821, 11.553], [9.746, 4.379, 5.617], [3.961, 7.389, 8.974], [6.796, 8.162, 7.521], [7.65, 5.815, 6.666], [4.055, 0.388, 8.101], [0.745, 3.134, 7.523], [2.215, 9.832, 10.136], [5.286, 6.688, 23.352], [10.38, 3.088, 16.673], [5.238, 0.6, 19.411], [8.643, 6.101, 19.406], [5.285, 2.804, 24.826], [6.868, 8.459, 20.778], [3.535, 4.1, 24.456], [1.854, 0.324, 19.339], [1.786, 2.804, 24.828], [7.036, 9.351, 24.453], [0.036, 0.321, 23.067], [7.035, 2.85, 22.871], [7.027, 10.165, 19.432], [5.288, 8.056, 24.823], [5.285, 10.496, 24.878], [5.099, 1.686, 21.125], [3.533, 2.849, 22.871], [1.43, 5.631, 19.62], [3.535, 9.35, 24.453], [8.788, 9.375, 21.022], [7.033, 4.1, 24.456], [0.218, 2.943, 20.786], [3.698, 9.406, 18.673], [3.432, 1.758, 19.03], [3.535, 0.322, 23.064], [8.978, 1.186, 17.688], [8.783, 6.686, 23.354], [0.039, 8.1, 22.867], [1.707, 6.889, 21.213], [10.112, 4.587, 19.784], [0.036, 9.348, 24.454], [1.955, 9.333, 20.753], [3.536, 5.572, 23.066], [7.35, 6.551, 16.02], [9.052, 1.743, 21.056], [1.785, 6.686, 23.351], [9.202, 1.591, 15.211], [7.222, 7.414, 19.152], [7.553, 4.516, 18.726], [8.786, 8.055, 24.824], [8.785, 10.497, 24.883], [4.06, 5.303, 17.918], [2.225, 4.383, 18.084], [6.519, 2.25, 18.711], [0.036, 2.848, 22.874], [8.827, 0.418, 19.622], [0.079, 8.397, 20.768], [3.595, 2.997, 20.728], [0.685, 2.066, 19.04], [5.286, 1.437, 23.353], [3.536, 8.099, 22.869], [1.785, 5.246, 24.879], [5.285, 5.246, 24.88], [1.775, 2.496, 17.25], [1.785, 1.436, 23.355], [8.787, 2.805, 24.828], [10.371, 9.805, 15.009], [0.018, 9.901, 19.297], [8.782, 5.246, 24.882], [7.034, 5.572, 23.066], [10.454, 7.074, 19.151], [7.039, 8.1, 22.868], [1.785, 8.054, 24.822], [7.038, 0.324, 23.065], [1.786, 10.495, 24.881], [3.612, 8.053, 20.655], [0.034, 4.1, 24.457], [5.406, 0.251, 17.276], [5.288, 7.039, 21.229], [8.778, 6.798, 21.228], [8.787, 1.437, 23.356], [0.033, 5.572, 23.068], [4.98, 7.059, 16.904], [1.887, 4.185, 20.939], [1.089, 5.392, 14.482], [1.746, 0.555, 17.3], [1.72, 9.659, 14.582], [9.117, 2.242, 16.647], [1.84, 1.582, 21.194], [2.505, 3.201, 13.137], [6.793, 3.492, 17.909], [7.829, 3.134, 16.669], [3.039, 2.543, 15.57], [1.866, 7.675, 14.978], [5.835, 8.674, 15.508], [7.926, 9.924, 15.569], [3.312, 9.753, 15.57], [5.061, 9.516, 20.763], [4.537, 9.258, 16.881], [2.369, 6.229, 14.775], [5.599, 4.097, 17.186], [7.783, 8.285, 12.313], [8.847, 0.206, 13.284], [4.432, 4.405, 19.649], [8.986, 0.043, 14.818], [3.093, 5.638, 15.923], [6.064, 7.147, 15.673], [10.445, 8.632, 11.478], [2.83, 2.138, 14.087], [1.686, 1.042, 14.257]]}, "structure_after_r2SCAN": {"cell_angstrom": [10.5, 10.5, 30.0], "elements": "O O O O O O Si O O O O O Si Si O O Si O O Si O O Si Si O O O Si O Si Si O O O O O Si O O O Si O O Si Si Si O Si Si Si Si Si O O Si Si O O O O O Si O O Si O O O O O O O Hf O Hf Hf O Hf Hf Hf O Hf O O O O O O O Hf Hf O Hf Hf O O O O Hf O O O Hf O O O O Hf O O O O O Hf O O O Hf Hf Hf O Hf O O O Hf Hf O O O O O O O O O O Hf Hf O O O Hf O O O O O Ta P O O P O O O O O O O Ta P O O O O P O P O P O", "tags": "1101110100001111010000111111010101100110101000101111100111111001100000012111212122221221212121112122112121121112211121111222212211221222212111221111111111111111111111111111", "positions_angstrom": [[10.112, 4.325, 10.313], [4.203, 1.284, 13.275], [5.738, 10.232, 6.23], [5.92, 6.362, 14.031], [3.407, 6.432, 13.352], [4.392, 0.923, 10.617], [6.43, 6.566, 7.458], [1.103, 5.855, 11.776], [1.25, 0.537, 7.343], [0.655, 1.933, 5.223], [3.642, 8.702, 6.668], [6.142, 5.999, 8.98], [6.193, 3.654, 11.556], [5.328, 7.16, 9.882], [10.03, 1.359, 9.03], [5.942, 10.052, 12.218], [0.728, 7.141, 7.859], [2.239, 1.826, 9.382], [9.621, 7.134, 5.313], [8.644, 1.46, 8.197], [10.139, 5.967, 7.617], [3.02, 0.403, 5.55], [4.899, 5.98, 12.832], [9.291, 0.694, 11.698], [8.191, 10.384, 10.783], [7.635, 2.485, 9.0], [9.258, 6.616, 10.789], [0.289, 5.632, 13.165], [0.461, 9.756, 5.117], [7.047, 9.303, 11.293], [0.999, 1.764, 8.38], [5.024, 6.694, 11.393], [2.16, 6.698, 7.207], [0.967, 6.864, 9.438], [5.552, 3.623, 10.057], [4.944, 6.432, 6.744], [1.363, 0.512, 5.727], [5.578, 3.282, 7.301], [3.756, 6.633, 18.552], [7.773, 0.113, 7.971], [3.259, 0.558, 9.534], [8.379, 9.39, 5.801], [7.64, 4.362, 11.515], [7.14, 9.61, 6.858], [4.124, 10.233, 6.608], [3.674, 7.267, 7.379], [6.295, 2.118, 12.026], [10.28, 2.947, 6.208], [0.17, 5.873, 10.436], [9.385, 7.692, 11.993], [1.295, 9.734, 11.45], [6.212, 3.176, 8.668], [9.845, 4.338, 12.985], [0.056, 8.493, 7.264], [9.87, 8.713, 5.811], [5.178, 0.958, 12.027], [0.39, 0.578, 11.491], [2.167, 9.524, 12.796], [5.192, 4.428, 12.557], [9.883, 6.97, 13.357], [9.029, 2.247, 11.65], [9.252, 5.818, 6.26], [8.962, 2.128, 6.746], [6.232, 8.518, 10.115], [9.177, 3.826, 11.582], [9.746, 4.379, 5.617], [3.961, 7.389, 8.974], [6.796, 8.162, 7.521], [7.65, 5.815, 6.666], [4.055, 0.388, 8.101], [0.745, 3.134, 7.523], [2.315, 9.845, 10.158], [5.943, 6.574, 22.74], [10.994, 3.15, 16.162], [5.907, 0.57, 18.765], [9.279, 6.018, 18.804], [5.942, 2.69, 24.214], [7.506, 8.412, 20.174], [4.192, 3.986, 23.844], [2.523, 0.117, 18.757], [2.443, 2.69, 24.216], [7.694, 9.237, 23.841], [0.693, 0.207, 22.455], [7.693, 2.736, 22.259], [7.681, 10.154, 18.855], [5.945, 7.942, 24.212], [5.942, 10.382, 24.266], [5.719, 1.598, 20.49], [4.191, 2.735, 22.259], [2.027, 5.517, 19.078], [4.193, 9.236, 23.841], [9.449, 9.276, 20.426], [7.69, 3.986, 23.844], [0.844, 2.809, 20.184], [4.187, 9.292, 18.027], [3.986, 1.64, 18.367], [4.193, 0.208, 22.452], [9.546, 1.416, 17.289], [9.441, 6.572, 22.742], [0.696, 7.986, 22.255], [2.316, 6.787, 20.63], [10.718, 4.438, 19.168], [0.693, 9.234, 23.843], [2.583, 9.234, 20.207], [4.194, 5.458, 22.455], [7.954, 6.341, 15.554], [9.708, 1.6, 20.463], [2.442, 6.572, 22.739], [9.647, 1.642, 14.793], [7.94, 7.412, 18.552], [8.02, 4.505, 18.283], [9.443, 7.941, 24.213], [9.442, 10.383, 24.271], [4.642, 5.239, 17.408], [2.824, 4.226, 17.6], [7.033, 2.237, 18.041], [0.694, 2.734, 22.262], [9.521, 0.296, 19.018], [0.705, 8.268, 20.17], [4.188, 2.868, 20.139], [1.3, 1.852, 18.449], [5.944, 1.323, 22.741], [4.194, 7.985, 22.257], [2.442, 5.132, 24.267], [5.942, 5.132, 24.268], [2.353, 2.447, 16.771], [2.443, 1.322, 22.743], [9.444, 2.691, 24.216], [10.653, 9.83, 14.797], [0.686, 9.733, 18.639], [9.439, 5.132, 24.27], [7.691, 5.458, 22.454], [11.104, 6.952, 18.542], [7.696, 7.987, 22.256], [2.442, 7.94, 24.21], [7.695, 0.21, 22.454], [2.444, 10.381, 24.269], [4.257, 7.949, 20.085], [0.692, 3.986, 23.846], [5.915, 0.222, 16.676], [5.955, 6.968, 20.607], [9.472, 6.683, 20.619], [9.445, 1.323, 22.745], [0.69, 5.458, 22.456], [5.65, 6.982, 16.539], [2.485, 4.064, 20.386], [1.342, 5.511, 14.406], [2.272, 0.351, 16.531], [2.08, 9.872, 14.704], [9.686, 2.383, 16.167], [2.489, 1.448, 20.568], [2.613, 3.219, 12.677], [7.335, 3.531, 17.349], [8.433, 3.311, 16.153], [3.468, 2.838, 15.096], [2.023, 7.826, 14.974], [6.548, 8.501, 15.027], [8.321, 10.133, 15.646], [3.981, 9.538, 14.96], [5.676, 9.426, 20.056], [5.174, 9.153, 16.302], [2.574, 6.435, 14.674], [6.169, 4.128, 16.582], [7.891, 8.256, 12.193], [8.919, 0.052, 13.176], [5.03, 4.281, 19.092], [9.296, 0.061, 14.681], [3.409, 5.869, 15.762], [6.674, 6.981, 15.284], [10.587, 8.647, 11.457], [3.036, 2.274, 13.708], [1.934, 1.233, 14.128]]}, "run_times": ["melt and quench of 2 cells with the learned potential PET-MAD, 64 runs (172 atoms): 2,113 to 5,304 s each on 4 vCPUs (AMD EPYC, Intel Xeon).", "r²SCAN relaxation, 128 runs (172 atoms): 117 to 1,075 s each on 16 vCPUs (AMD EPYC, Intel Xeon).", "HSE06 single point, 4 runs (172 atoms): 440 to 732 s each on 16 vCPUs (AMD EPYC, Intel Xeon)."]}